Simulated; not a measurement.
{"formula": "MnPdTeO6", "space_group": "P-31c", "property": "Bader charges", "method": {"name": "r²SCAN+U (U = 1.7 eV on Mn), with Bader's analysis of the density", "program": "our DFT code", "known_error": "In our tests on over 100 crystals, our DFT code's and VASP's mean charges of an element differed by 0.01 e in the median, and by about 0.3 e at most, in perchlorates, where our DFT code's match a calculation with all the electrons."}, "notes": ["A Bader charge is not an oxidation state: in a salt it's usually smaller, and in an alloy it also counts how the atoms share the space.", "Our own script averages the atoms' charges, and gives any maximum of the density on a bond between two like atoms of a non-metal or metalloid to those atoms.", "The values leave out spin–orbit coupling.", "The remaining notes are on the crystal's structure and ground state.", "In our tests on oxides of divalent Mn or Ni, the gap in r²SCAN with a U was mostly too narrow, by up to 1.8 eV.", "r²SCAN+U can choose the wrong magnetic order, or give one to a crystal that really has none."], "caution": "The crystal's structure or ground state is in some doubt; see the notes after the results.", "structure": {"cell": {"a": 5.121, "c": 9.242}, "sites": [["Mn", "2b", 0, 0, 0], ["Pd", "2c", "1/3", "2/3", 0.25], ["Te", "2d", "2/3", "1/3", 0.25], ["O", "12i", 0.0089, 0.3587, 0.6347]], "relaxed_in": "r²SCAN+U (U = 1.7 eV on Mn)", "starting_structure": "a calculated one from the Alexandria database"}, "values": {"mean_charges_e": {"Mn": 1.67, "Pd": 1.51, "Te": 3.37, "O": -1.09}, "mean_basin_volumes_Å3": {"Mn": 10.1, "Pd": 10.9, "Te": 8.7, "O": 12.5}}, "ground_state": {"method": "r²SCAN+U", "program": "our DFT code", "energy_above_hull_meV_per_atom": 0, "magnetic_order": "antiferromagnetic"}, "notes_on_the_results": {"notes": ["The remaining notes are on the crystal's structure and ground state.", "A non-collinear magnetic order, of which none was calculated, is likely to be lower."]}, "run_times": {"this_property": ["Our DFT code, r²SCAN+U single point with Bader charges (72 atoms, 64 k-points, spin-polarised): 6.8 min on 16 vCPUs (AMD EPYC)."]}}